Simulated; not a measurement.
{"formula": "NpVI6", "space_group": "P-31m", "property": "relaxed structure and formation energy", "method": {"name": "r²SCAN+U+rVV10 (U = 1 eV on V)", "program": "dft", "known_error": "On oxides and halides with a U in our tests, it missed measured formation enthalpies by 0.03 eV per atom and volumes by 2% on average."}, "notes": ["A learned potential took the relaxation's first steps, and DFT finished it. No distortion of lower symmetry was looked for, except any that an order of spins or orbitals brings, so the crystal may be unstable against one.", "The values with spin–orbit coupling rest on a further run, with no atom moved and the spins started along c. All the others leave it out. With Pa to Cm we haven't tested the coupling's effect on the formation energy against measurement, and it can differ much between functionals and between programs.", "The hull is built from a list of measured and predicted phases of these elements, in the same method. Most of those were relaxed by a learned potential and then loosely by DFT, which in a few left the potential's cell as it was.", "The energies of the metals with a U, and of O₂, F₂ and Cl₂, each have a shift that is fitted to measured formation enthalpies.", "A partly filled 5f shell has several states in r²SCAN, and a calculation can end in one that is up to 0.1 eV per atom above the lowest, with another gap and another ranking of the magnetic orders. An order of the 5f electrons can distort a crystal far more here than it really does: in our tests it strained a cubic one by 3.5%.", "The moments on neptunium are the spins alone, without the orbital moment, which opposes the spin and is usually as large or larger. The real moments on neptunium, and their order, may be quite different, or they may vanish.", "Neptunium has no stable isotope, so this crystal is radioactive.", "Its gap is called direct or indirect in the zone of the magnetic cell, which is twice as large as the crystal's primitive cell and folds its bands. r²SCAN puts the filled 5f levels of neptunium too high and the empty ones too low, so the real gap may be much wider than r²SCAN's, as it was by 1.5 to 2 eV in our tests of three dioxides.", "r²SCAN+U+rVV10 can choose the wrong magnetic order, or give one to a crystal that really has none."], "structure": {"cell": {"a": 7.25, "c": 7.058}, "sites": [["Np", "1a", 0, 0, 0], ["V", "1b", 0, 0, 0.5], ["I", "6k", 0.3218, 0, 0.2661]], "relaxed_in": "r²SCAN+U+rVV10 (U = 1 eV on V)", "before_relaxation": {"source": "a calculated one from the Alexandria database", "space_group": "C2/m", "cell": {"a": 7.836, "b": 13.64, "c": 7.167, "beta": 91.02}, "sites": [["Np", "2a", 0, 0, 0], ["V", "2c", 0, 0, 0.5], ["I", "4i", 0.2945, 0, 0.7321], ["I", "8j", 0.1471, 0.1465, 0.2764]]}}, "values": {"formation_energy_eV_per_atom": -0.989, "energy_above_hull_meV_per_atom": null, "band_gap_eV": 0.95, "gap_is_direct": false, "least_direct_gap_eV": 1.08, "density_g_per_cm3": 5.42, "volume_Å3_per_atom": 40.16, "magnetic_order": "antiferromagnetic", "kind_of_order_is_decided_in_this_method": null, "net_moment_μB_per_formula_unit": 0.0, "formation_energy_with_spin_orbit_eV_per_atom": -0.973, "band_gap_with_spin_orbit_eV": 1.06, "dimensions_of_bonding": 1, "is_polar": false, "nearest_neighbours_Å": {"V–I": 2.86, "Np–I": 3.0}, "neighbours": {"Np": "6 I at 3.00 Å and 2 V at 3.53 Å [NpI₆ octahedron, angles 85 to 95°]", "V": "6 I at 2.86 Å and 2 Np at 3.53 Å [VI₆ octahedron]", "I": "1 V at 2.86 Å and 1 Np at 3.00 Å"}, "lowest_mixture_of_other_formulas": null, "energy_above_that_mixture_meV_per_atom": null}, "notes_on_the_results": {"notes": ["A run with spin–orbit coupling can settle in several states, so it was started both afresh and from the saved density of a run without the coupling. The start from the density gives the values with the coupling, since it ended 123 meV per Np atom below the fresh start, which had a gap of 0.87 eV. These starts can't rule out a still lower state. Each run that read the density was on the DFT code, and its time includes a repeat of the run that saved it.", "The crystal's relaxation began in space group C2/m with 8 atoms in the primitive cell, and ended within 0.03 Å of the higher symmetry of space group P-31m.", "Through its 6 I, Np shares faces with 2 V. Through its 6 I, V shares faces with 2 Np.", "The strongest bonds, judged by their lengths, form chains, and the shortest contact between those is I–I at 4.19 Å.", "The formation energy is relative to α-Np, V's fitted energy and solid I₂.", "Another structure of this formula, one from Alexandria in space group C2/m, is level with the crystal, and has nearly the same volume.", "Occupations of the d shells' natural orbitals, out of 1 for each spin, with U = 1 eV on V: V, majority 0.99 × 2, 0.84, 0.23 × 2 and minority 0.15 × 2, 0.03 × 3."]}, "run_times": {"relaxation_and_ground_state": ["The learned potential PET-OMat, first guess at the structure, which DFT may not use (8 atoms): 16 s on 4 vCPUs (AMD EPYC).", "r²SCAN+U+rVV10 single point, 4 runs (spin-polarised): from 24 s (8 atoms, 4×4×4 k-mesh, light settings) to 47 s (8 atoms, 36 k-points) on 4 vCPUs (AMD EPYC), summing to 2.4 min.", "r²SCAN+U+rVV10 single point, 10 runs (spin-polarised): from 14 s (8 atoms, 60 k-points, light settings) to 3.0 min (16 atoms, 32 k-points, light settings) on 16 vCPUs, summing to 9.6 min.", "r²SCAN+U+rVV10 relaxation, 5 runs (spin-polarised): from 2.3 min (8 atoms, 60 k-points, 6 steps) to 6.3 min (16 atoms, 72 k-points, 4 steps) on 16 vCPUs, summing to 19 min.", "r²SCAN+U+rVV10 single point with band energies, 3 runs (16 atoms, spin-polarised): from 3.4 min (18 k-points, bands at 11 k-points) to 5.0 min (72 k-points, bands at 100 k-points) on 16 vCPUs (Intel Xeon), summing to 13 min.", "r²SCAN+U+rVV10+SOC single point with band energies, 2 runs (16 atoms, 18 k-points, bands at 11 k-points): 5.5 to 10 min each on 16 vCPUs.", "r²SCAN+U+rVV10+SOC single point with band energies (16 atoms, 18 k-points, with a search for the band edges over many further k-points): 33 min on 32 vCPUs (Intel Xeon).", "Together these used 33 vCPU-hours."]}}